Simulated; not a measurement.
{"subject": "Diffusion of one Co adatom on bare TiC(100)", "series": ["Adatoms on bare TiC(100), in which the adatom changes", "Co adatoms on bare faces of compounds and semiconductors, in which the substrate changes"], "substrate": "The cell has Ti₃₆C₃₆ and one adatom, in 9.17 × 9.17 Å at 90°, and is 22.0 Å high. The slab was cut from the bulk crystal, with 4 atomic layers. The lowest 2 are held at the bulk's places. Its lattice constants are r²SCAN+rVV10's. The clean slab was relaxed in each semilocal method, also from one random shake, which found nothing lower by over 0.02 eV.", "method": {"r²SCAN+rVV10": "Plane-wave PAW in the DFT code, with a cutoff of 510 eV (the middle of a smooth one), 4 × 4 k-points shifted off Γ, Gaussian smearing of 0.15 eV extrapolated to zero, and a dipole correction. Spin is collinear, with a free moment. Each site and saddle is converged to 0.03 eV/Å on DFT's own forces, and each saddle's DFT curvature along its path is negative or nearly zero, unless a doubt says otherwise. Forces had an SCF tolerance of 1e-6 eV an atom, which is looser than the default. Each energy had the default, and the program's search for lower electronic states.", "rev-vdW-DF2": "Converged in the same way in the same cell, with a cutoff of 420 eV. Its points began at r²SCAN+rVV10's, and it had no search of its own for other sites or paths.", "RPBE": "Converged in the same way in the same cell, with a cutoff of 420 eV. Its points began at r²SCAN+rVV10's, and it had no search of its own for other sites or paths.", "search": "The learned potential PET-OMat-S v1.0.0, corrected to this case's 28 r²SCAN+rVV10 points, proposed the structures. From 6 unlike places it found 2 sites and traced 2 paths between sites. Exchange with the surface's atoms isn't covered. Every energy here is DFT's, but which sites a saddle joins, and the stability of each point in other directions, rest on that corrected potential.", "left_out": "The energies have no zero-point or thermal part, and no spin–orbit coupling. The cell is neutral, and the surface has no defects but those named."}, "known_errors": ["Against 87 measured barriers on flat faces, mostly of metals, r²SCAN+rVV10's median error is 26% (0.08 eV), more often too high than too low, which misses our mark of 20%. Between cases that share an adatom or a substrate and differ by over 0.1 eV, it has the right order in 169 of 186 pairs, with a mean error of 47% of the mean difference. The measurements have errors too, and those of different laboratories sometimes differ severalfold. Only 9 of them aren't on metals (Ge(001), Si(001), TiO2(110), graphene), and there the median error is 31% (0.09 eV), or 26% in PBEsol.", "Against 26 measured adsorption energies of metal atoms, nearly all on metals, r²SCAN+rVV10's median error is 26% (0.53 eV; always guessing the measured median gives 15%), and it binds too strongly in 21. That misses our mark of 10%.", "A harder search from other starts, begun on another potential, was made for 19 random cases of this sort (4 slower ones, on the less symmetric faces above all, had not ended, and may do worse). It changed 1 of 18 barriers by over 0.03 eV (+0.12 eV), and 3 more had a value in only one of the searches. Rearranged structures are only met by chance, and it met one over 0.1 eV below the usual search's lowest in 4 of those cases. In one its lowest site was 0.1 eV (3%) lower.", "Thicker or wider slabs of this sort weren't tried with an adatom."], "meanings": "An adsorption energy is from the clean slab and the free atom, and is negative where the atom binds. A barrier for hopping is the highest saddle on the lowest route that was found from the adatom's lowest site to a copy of it, less that site's energy. A structure counts as rearranged, and not as a site, if an atom of the slab has left its place, or if the adatom lies over 2 Å below where it would touch the slab from above (by covalent radii).", "energies_eV": {"barrier for hopping, in the easiest direction": {"r²SCAN+rVV10": 0.118, "rev-vdW-DF2": 0.258, "RPBE": 0.233}, "adsorption energy": {"r²SCAN+rVV10": -2.942, "rev-vdW-DF2": -3.388, "RPBE": -2.578}}, "agreement_between_methods": ["The barrier for hopping spans 0.140 eV among these 3 methods, or 69% of their mean size.", "The adsorption energy spans 0.810 eV among these 3 methods, or 27% of their mean size.", "They agree on the sign of each energy that more than one of them gives."], "rates_per_second": {"about": "At 25, 100, 250 and 400 °C, for crossing one copy of that saddle from the site that its barrier counts from, by transition-state theory with no tunnelling or recrossing. Every method takes r²SCAN+rVV10's prefactors, which treat the adatom alone, on a held slab, as a quantum harmonic oscillator. The prefactors haven't been checked against measurements, and an error of 0.1 eV in a barrier changes a rate 49-fold at 25 °C and 5.6-fold at 400 °C.", "hopping, in the easiest direction": {"prefactor": "4.6e12, 4.6e12, 4.6e12, 4.6e12 (from vibrations of 3.7, 5.2 and 6.4 THz at the site, and 3.8 and 7.3 THz across the saddle)", "note": "The barrier is under 3 kT from 250 °C in r²SCAN+rVV10. The motion is then no longer by separate hops, and the rate is only a scale.", "r²SCAN+rVV10": "4.7e10, 1.2e11, 3.3e11, 6.0e11", "rev-vdW-DF2": "2.0e8, 1.5e9, 1.5e10, 5.3e10", "RPBE": "5.3e8, 3.3e9, 2.6e10, 8.2e10", "fastest_over_slowest": "2.3e2, 78, 22, 11"}}, "routes_in_r²SCAN+rVV10": {"barrier for hopping, in the easiest direction": "Routes of this height span the whole plane. On the corrected potential one of them has 2 moves, of 1.6 and 1.5 Å, and advances by (0.0, 3.0) Å."}, "sites_and_saddles_in_r²SCAN+rVV10": {"lowest site": {"nearest_neighbours_A": "1 C at 1.98, 1 C at 2.03, 2 Ti at 2.35", "height_over_the_clean_slab's_outermost_atom_A": 1.52, "most_displaced_atom_of_the_slab": "C, by 0.22 Å", "adatom's_Bader_charge_e": 0.36, "adatom's_Hirshfeld_moment_muB": 1.79, "cell's_moment_muB": 1.84, "change_in_the_work_function_eV": -0.59, "atoms_around_the_adatom_A": "Co 0.00 0.00 0.00; C 1.45 0.00 -1.34; C -1.55 0.00 -1.31; Ti -0.08 -1.64 -1.68; Ti -0.08 1.65 -1.68; Ti 2.99 1.54 -1.59; Ti 2.99 -1.54 -1.59; C 1.47 -3.08 -1.54; C 1.47 3.08 -1.54; C -1.59 -3.08 -1.54; C -1.59 3.08 -1.54; Ti -3.13 -1.54 -1.59; Ti -3.13 1.54 -1.60; Ti 1.46 0.00 -3.73; C -0.07 -1.52 -3.72; C -0.07 1.53 -3.72; Ti -1.59 0.00 -3.74"}, "saddle of the hop": {"energy_over_the_lowest_site_eV": 0.118, "nearest_neighbours_A": "1 C at 1.86, 2 Ti at 2.50", "height_over_the_clean_slab's_outermost_atom_A": 1.67, "most_displaced_atom_of_the_slab": "C, by 0.11 Å", "adatom's_Bader_charge_e": 0.3, "adatom's_Hirshfeld_moment_muB": 1.89, "cell's_moment_muB": 1.94, "change_in_the_work_function_eV": -0.82, "adatom's_rough_share_of_the_motion_along_the_path": 0.81, "atoms_around_the_adatom_A": "Co 0.00 0.00 0.00; C 0.94 0.00 -1.60; Ti -0.64 -1.60 -1.81; Ti -0.64 1.61 -1.81; C -2.11 0.00 -1.56; Ti 2.46 -1.55 -1.76; Ti 2.46 1.55 -1.76; C 0.92 -3.08 -1.68; C 0.92 3.08 -1.68; Ti 0.92 0.00 -3.88; C -2.14 -3.07 -1.68; C -2.14 3.07 -1.68; C -0.61 -1.52 -3.86; C -0.61 1.53 -3.86"}, "other site 1": {"energy_over_the_lowest_site_eV": 0.014, "nearest_neighbours_A": "1 C at 1.78, 2 Ti at 2.78", "height_over_the_clean_slab's_outermost_atom_A": 1.78, "most_displaced_atom_of_the_slab": "Ti, by 0.05 Å", "adatom's_Bader_charge_e": 0.21, "adatom's_Hirshfeld_moment_muB": 1.85, "cell's_moment_muB": 1.87, "change_in_the_work_function_eV": -0.86, "atoms_around_the_adatom_A": "Co 0.00 0.00 0.00; C 0.24 0.00 -1.76; Ti -1.32 -1.56 -1.88; Ti -1.32 1.57 -1.88; Ti 1.80 -1.56 -1.88; Ti 1.80 1.56 -1.88; C -2.84 0.00 -1.77; C 0.24 -3.07 -1.78; C 0.24 3.07 -1.78; C 3.30 0.00 -1.78; Ti 0.24 0.00 -4.00"}}, "clean_surface": {"work_function_eV": {"r²SCAN+rVV10": 4.51, "rev-vdW-DF2": 4.66, "RPBE": 4.27}, "top_layer's_d_band_centre_from_the_Fermi_level_eV": {"r²SCAN+rVV10": {"Ti": 1.91}}}, "free_atom": {"moment_muB": {"r²SCAN+rVV10": 3.0, "rev-vdW-DF2": 3.0, "RPBE": 3.0}}, "run_times": ["r²SCAN+rVV10 relaxation of a clean slab (72 atoms): 227 s on 16 vCPUs (AMD EPYC).", "search for sites and paths on the learned potential PET-OMat-S v1.0.0 (73 atoms): 69 s on 8 vCPUs (AMD EPYC).", "r²SCAN+rVV10 single points that steer the search in the DFT code, 4 runs (73 atoms): 152 to 1,180 s each on 16 vCPUs (Intel Xeon, Intel Xeon 6975P-C).", "search for sites and paths on the learned potential PET-OMat-S v1.0.0, corrected to the DFT points so far, 5 runs (73 atoms): 88 to 111 s each on 8 vCPUs (AMD EPYC).", "r²SCAN+rVV10 points that settle a minimum, and its search for lower states, in the DFT code, 2 runs (73 atoms): 632 to 863 s each on 16 vCPUs (Intel Xeon).", "r²SCAN+rVV10 points that settle a saddle, and its search for lower states, in the DFT code, 3 runs (73 atoms): 951 to 2,710 s each on 16 vCPUs (Intel Xeon).", "r²SCAN+rVV10 single point of a clean slab, with the search for lower states, in the DFT code (72 atoms): 407 s on 16 vCPUs (Intel Xeon).", "r²SCAN+rVV10 states of a free atom in the DFT code (1 atoms): 152 s on 8 vCPUs (AMD EPYC).", "r²SCAN+rVV10 single points for the adatom's vibrations in the DFT code, 2 runs (73 atoms): 995 to 1,300 s each on 16 vCPUs (AMD EPYC).", "rev-vdW-DF2 relaxation of a clean slab, 2 runs (72 atoms): 14 to 147 s each on 16 vCPUs (AMD EPYC).", "rev-vdW-DF2 single point of a clean slab, with the search for lower states, in the DFT code (72 atoms): 226 s on 16 vCPUs (Intel Xeon).", "rev-vdW-DF2 states of a free atom in the DFT code (1 atoms): 109 s on 8 vCPUs (AMD EPYC).", "rev-vdW-DF2 points that settle a saddle, and its search for lower states, in the DFT code, 2 runs (73 atoms): 584 to 669 s each on 16 vCPUs (AMD EPYC).", "rev-vdW-DF2 points that settle a minimum, and its search for lower states, in the DFT code, 2 runs (73 atoms): 283 to 455 s each on 16 vCPUs (AMD EPYC, Intel Xeon).", "RPBE relaxation of a clean slab, 2 runs (72 atoms): 15 to 129 s each on 16 vCPUs (AMD EPYC).", "RPBE single point of a clean slab, with the search for lower states, in the DFT code (72 atoms): 181 s on 16 vCPUs (Intel Xeon).", "RPBE states of a free atom in the DFT code (1 atoms): 30 s on 8 vCPUs (AMD EPYC).", "RPBE points that settle a saddle, and its search for lower states, in the DFT code, 2 runs (73 atoms): 614 to 1,120 s each on 16 vCPUs (AMD EPYC, Intel Xeon).", "RPBE points that settle a minimum, and its search for lower states, in the DFT code, 2 runs (73 atoms): 391 to 462 s each on 16 vCPUs (AMD EPYC)."]}